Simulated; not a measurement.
{"material": "I4/mmm SrO₂(001) on Cmcm CsCuO(100)", "family": "junctions of semiconductors and insulators", "design": {"substrate": "CsCuO", "film": "SrO2", "fit": 1}, "method": "One abrupt interface between two stoichiometric slabs in vacuum, at 0 K, with the film strained to the substrate. Indices are on the axes of each space group's standard setting. Each crystal was relaxed beforehand in r²SCAN+rVV10 in VASP. The learned potential PET-MAD ranked its faces and endings, and with D3 chose the arrangement, and but for magnetic metals and some other magnets set the film's thinning and inner displacements and each slab's far face, which DFT holds as they are. r²SCAN+rVV10 in our DFT code (PAW, 480 eV, dipole correction) relaxed up to 6 Å on each side of the interface, and the same atoms of each slab alone, for up to three pairs of endings. The values are those of the pair with the highest work of separation less the cost of its two cuts, which is the potential's less what the bare slabs gain in DFT. Band edges are those of the unstrained bulk crystals in HSE06, plus any spin–orbit shift from r²SCAN in VASP, lined up by the atoms' potentials in each slab's middle, and followed to the interface along any field there.", "check_against_measurements": {"summary": "The valence offsets were compared with published measurements on 103 pairs, whatever face was measured, and the conduction offsets on 40, many of them derived from measured gaps. They were 0.91 and 0.93 eV off (root mean square). Half of the valence offsets were within 0.38 eV, but 19 missed by over 1 eV, and the worst by 3.9 eV. Sorted afterwards, those with a face that is said to be made neutral by a partly filled plane, or with a warning of a field, did no better than predicting no change, and those with a gap of over 6 eV were about 1.2 eV off. The work and the dipole are unchecked. About a fifth of the library was added after this comparison: most of its magnets, ordered alloys and semimetals, every crystal of over 24 atoms, and those with Pr, Nd or a noble gas.", "properties": {"valence offset": {"bar": "missed, with a mean error in a change of 0.92 eV, against a bar of 0.35 and 1.76 for predicting no change", "least_change_taken_as_resolved": "0.95 eV"}, "conduction offset": {"bar": "missed, with a mean error in a change of 0.70 eV, against a bar of 0.35 and 1.42 for predicting no change", "least_change_taken_as_resolved": "0.95 eV"}}}, "known_limit": "Our DFT code often warns that a k-mesh, which is shifted off Γ, lacks the crystal's symmetry. For 107 bulk crystals with that warning, the HSE06 gaps were within 0.1 eV of VASP's. Its effect on the slabs is untested.", "warnings": ["Nothing tests whether the two crystals would react, or whether this interface could be grown. Other faces, endings or oxygen contents can give very different values."], "caution": "Some of these results are doubtful; see the notes after them.", "substrate": {"formula": "CsCuO", "space_group": "Cmcm", "lattice_lengths_A": [6.007, 10.218, 4.916], "face": "(100)", "cells_in_the_ending": 1, "outer_planes_before_relaxing": "Cs₂Cu₂O₂, Cs₂Cu₂O₂ at 3.0 Å", "hse06_gap_eV": 2.19, "r2scan_rvv10_gap_without_spin_orbit_coupling_eV": 1.18, "spin_orbit_coupling_included": true, "bare_ionisation_energy_eV": 3.31, "bare_electron_affinity_eV": 1.12}, "film": {"formula": "SrO2", "space_group": "I4/mmm", "lattice_lengths_A": [3.532, 3.532, 6.64], "face": "(001)", "cells_in_the_ending": 1, "outer_planes_before_relaxing": "O, Sr at 0.7 Å, O at 1.5 Å", "note": "The lattice lengths are the unstrained crystal's, and the bare levels the strained film's.", "hse06_gap_eV": 4.7, "r2scan_rvv10_gap_without_spin_orbit_coupling_eV": 3.46, "spin_orbit_coupling_included": true, "bare_ionisation_energy_eV": 5.99, "bare_electron_affinity_eV": 1.29}, "fit": "4 cells of SrO₂(001) on 1 of CsCuO(100), with [110] along [001], in 50.2 Å² and 120 atoms; the film is strained by +2.3% and −1.6% in the plane and +0.1% along its normal", "values": {"valence_offset_eV": -1.61, "conduction_offset_eV": 0.91, "work_of_separation_J_per_m2": 0.58, "shortest_distance_across_A": 2.76, "interface_dipole_eV": 1.08, "alignment": "straddling (type I), with the lower conduction edge in CsCuO and the higher valence edge in CsCuO"}, "standard_errors": {}, "definitions": {"valence_offset_eV": "The film's valence edge less the substrate's.", "conduction_offset_eV": "The film's conduction edge less the substrate's.", "work_of_separation_J_per_m2": "The energy to part the interface into two relaxed slabs, with the film still strained.", "shortest_distance_across_A": "The shortest distance between an atom of the substrate and one of the film.", "interface_dipole_eV": "How far joining raises the film's levels against the substrate's, from where a common vacuum level puts them."}, "search": ["the learned potential PET-MAD, with D3's dispersion, relaxed 32 placings, and has a work of separation of 0.65 J/m² for this one", "CsCuO ends, before relaxing and in one cell of its face, in Cs₂Cu₂O₂, Cs₂Cu₂O₂ at 3.0 Å", "SrO₂ ends, before relaxing and in one cell of its face, in O, Sr at 0.7 Å, O at 1.5 Å"], "other_endings": [], "bonding": "shortest distance across 2.76 Å (Sr–O, the film's atom first); contacts within 1.17 times their covalent radii and 0.7 Å of both atoms' shortest: Sr–O 4.0 per nm² at 2.76 Å, O–Cs 11.9 per nm² at 3.02–3.56 Å, Sr–Cu 8.0 per nm² at 3.37–3.38 Å, Sr–Cs 4.0 per nm² at 3.48 Å", "structure": {"cell_A": [[4.916, 0.0, 0.0], [0.0, 10.218, 0.0], [0.0, 0.0, 56.0]], "symbols": "Cs Cs Cu Cu O O Cs Cs Cu Cu O O Cs Cs Cu Cu O O Cs Cs Cu Cu O O Cs Cs Cu Cu O O Cs Cs Cu Cu O O Cs Cs Cu Cu O O Cs Cs Cu Cu O O O Sr O O Sr O O Sr O O Sr O O Sr O O Sr O O Sr O O Sr O O Sr O O Sr O O Sr O O Sr O O Sr O O Sr O O Sr O O Sr O O Sr O O Sr O O Sr O O Sr O O Sr O O Sr O O Sr O O Sr O", "substrate_atoms": 48, "positions_from_the_learned_potential_A": [[3.69, 8.2, 7.23], [1.23, 2.04, 7.22], [4.91, 5.12, 7.37], [2.45, 5.12, 7.37], [3.68, 3.78, 7.38], [1.22, 6.46, 7.38], [3.69, 3.24, 10.3], [1.24, 6.99, 10.3], [4.92, 0.0, 10.16], [2.46, 0.01, 10.16], [3.68, 8.88, 10.16], [1.23, 1.34, 10.15], [3.69, 8.38, 13.26], [1.23, 1.84, 13.26], [0.0, 5.11, 13.26], [2.46, 5.11, 13.26], [3.69, 3.76, 13.26], [1.23, 6.45, 13.26], [3.69, 3.27, 16.26], [1.23, 6.95, 16.26], [0.0, 0.0, 16.26], [2.46, 0.0, 16.26], [3.69, 8.87, 16.26], [1.23, 1.34, 16.26], [3.69, 8.38, 19.27], [1.23, 1.84, 19.27], [0.0, 5.11, 19.27], [2.46, 5.11, 19.27], [3.69, 3.76, 19.27], [1.23, 6.45, 19.27], [3.69, 3.27, 22.27], [1.23, 6.95, 22.27], [0.0, 0.0, 22.27], [2.46, 0.0, 22.27], [3.69, 8.87, 22.27], [1.23, 1.34, 22.27], [3.69, 8.37, 25.3], [1.24, 1.84, 25.31], [0.01, 5.1, 25.24], [2.47, 5.11, 25.24], [3.69, 3.77, 25.25], [1.24, 6.44, 25.24], [3.64, 3.23, 28.21], [1.17, 6.98, 28.21], [4.82, 10.2, 28.24], [2.36, 10.21, 28.23], [3.59, 8.87, 28.32], [1.13, 1.33, 28.32], [1.12, 6.36, 48.78], [3.57, 6.37, 47.98], [1.11, 6.37, 47.27], [3.57, 6.37, 45.44], [1.11, 6.37, 44.68], [3.57, 6.37, 43.94], [1.12, 6.37, 42.12], [3.57, 6.37, 41.37], [1.12, 6.37, 40.62], [3.57, 6.37, 38.79], [1.12, 6.37, 38.04], [3.57, 6.37, 37.29], [1.12, 6.37, 35.47], [3.57, 6.41, 34.78], [1.11, 6.35, 33.99], [3.57, 6.39, 32.08], [1.11, 6.37, 31.61], [3.57, 6.29, 30.56], [1.12, 1.25, 48.78], [3.57, 1.26, 47.98], [1.11, 1.26, 47.27], [3.57, 1.27, 45.44], [1.11, 1.26, 44.68], [3.57, 1.26, 43.94], [1.12, 1.26, 42.12], [3.57, 1.26, 41.37], [1.12, 1.26, 40.62], [3.57, 1.26, 38.79], [1.12, 1.26, 38.04], [3.57, 1.26, 37.29], [1.12, 1.26, 35.47], [3.57, 1.24, 34.7], [1.11, 1.32, 33.96], [3.58, 1.25, 32.07], [1.12, 1.27, 31.16], [3.58, 1.39, 30.57], [3.57, 8.91, 48.78], [1.12, 8.92, 47.98], [3.57, 8.92, 47.27], [1.11, 8.93, 45.44], [3.57, 8.93, 44.68], [1.12, 8.93, 43.94], [3.57, 8.92, 42.12], [1.12, 8.93, 41.37], [3.57, 8.93, 40.62], [1.12, 8.92, 38.79], [3.57, 8.93, 38.04], [1.12, 8.93, 37.29], [3.57, 8.92, 35.47], [1.12, 8.97, 34.7], [3.57, 8.91, 33.96], [1.12, 8.94, 32.07], [3.58, 8.92, 31.16], [1.12, 8.81, 30.57], [3.57, 3.81, 48.78], [1.12, 3.81, 47.98], [3.57, 3.81, 47.27], [1.11, 3.82, 45.44], [3.57, 3.82, 44.68], [1.12, 3.82, 43.94], [3.57, 3.82, 42.12], [1.12, 3.82, 41.37], [3.57, 3.82, 40.62], [1.12, 3.82, 38.79], [3.57, 3.82, 38.04], [1.12, 3.82, 37.29], [3.57, 3.82, 35.47], [1.11, 3.79, 34.79], [3.57, 3.88, 33.99], [1.11, 3.8, 32.08], [3.57, 3.82, 31.61], [1.11, 3.91, 30.56]], "relaxed_positions_A": [[3.69, 8.2, 7.23], [1.23, 2.04, 7.22], [4.91, 5.12, 7.37], [2.45, 5.12, 7.37], [3.68, 3.78, 7.38], [1.22, 6.46, 7.38], [3.69, 3.24, 10.3], [1.24, 6.99, 10.3], [4.92, 0.0, 10.16], [2.46, 0.01, 10.16], [3.68, 8.88, 10.16], [1.23, 1.34, 10.15], [3.69, 8.38, 13.26], [1.23, 1.84, 13.26], [0.0, 5.11, 13.26], [2.46, 5.11, 13.26], [3.69, 3.76, 13.26], [1.23, 6.45, 13.26], [3.69, 3.27, 16.26], [1.23, 6.95, 16.26], [0.0, 0.0, 16.26], [2.46, 0.0, 16.26], [3.69, 8.87, 16.26], [1.23, 1.34, 16.26], [3.69, 8.38, 19.27], [1.23, 1.84, 19.27], [0.0, 5.11, 19.27], [2.46, 5.11, 19.27], [3.69, 3.76, 19.27], [1.23, 6.45, 19.27], [3.69, 3.27, 22.27], [1.23, 6.95, 22.27], [0.0, 0.0, 22.27], [2.46, 0.0, 22.27], [3.69, 8.87, 22.27], [1.23, 1.34, 22.27], [3.68, 8.38, 25.28], [1.23, 1.83, 25.28], [-0.0, 5.1, 25.25], [2.46, 5.1, 25.25], [3.68, 3.77, 25.25], [1.23, 6.44, 25.25], [3.65, 3.23, 28.17], [1.18, 6.98, 28.18], [4.83, 10.21, 28.23], [2.37, 10.21, 28.23], [3.6, 8.87, 28.34], [1.14, 1.33, 28.35], [1.12, 6.36, 48.77], [3.58, 6.37, 47.97], [1.12, 6.37, 47.26], [3.57, 6.38, 45.43], [1.12, 6.37, 44.67], [3.58, 6.37, 43.93], [1.12, 6.37, 42.11], [3.58, 6.37, 41.36], [1.12, 6.37, 40.61], [3.58, 6.37, 38.78], [1.12, 6.37, 38.03], [3.58, 6.37, 37.28], [1.12, 6.37, 35.46], [3.58, 6.41, 34.75], [1.12, 6.34, 33.98], [3.58, 6.38, 32.08], [1.12, 6.38, 31.6], [3.58, 6.29, 30.58], [1.12, 1.25, 48.77], [3.58, 1.26, 47.97], [1.12, 1.26, 47.26], [3.57, 1.27, 45.43], [1.12, 1.27, 44.67], [3.58, 1.26, 43.93], [1.12, 1.26, 42.11], [3.58, 1.26, 41.36], [1.12, 1.26, 40.61], [3.58, 1.26, 38.78], [1.12, 1.26, 38.03], [3.58, 1.26, 37.28], [1.12, 1.26, 35.46], [3.58, 1.23, 34.66], [1.12, 1.31, 33.96], [3.58, 1.26, 32.08], [1.13, 1.27, 31.1], [3.58, 1.4, 30.59], [3.58, 8.92, 48.77], [1.12, 8.92, 47.97], [3.58, 8.93, 47.26], [1.12, 8.93, 45.43], [3.58, 8.93, 44.67], [1.12, 8.93, 43.93], [3.58, 8.93, 42.11], [1.12, 8.93, 41.36], [3.58, 8.93, 40.61], [1.12, 8.93, 38.78], [3.58, 8.93, 38.03], [1.12, 8.93, 37.28], [3.58, 8.93, 35.46], [1.12, 8.97, 34.65], [3.58, 8.9, 33.96], [1.13, 8.94, 32.08], [3.58, 8.93, 31.1], [1.13, 8.81, 30.59], [3.58, 3.81, 48.77], [1.12, 3.81, 47.97], [3.58, 3.82, 47.26], [1.12, 3.82, 45.43], [3.58, 3.82, 44.67], [1.12, 3.82, 43.93], [3.58, 3.82, 42.11], [1.12, 3.82, 41.36], [3.58, 3.82, 40.61], [1.12, 3.82, 38.78], [3.58, 3.82, 38.03], [1.12, 3.82, 37.28], [3.58, 3.82, 35.46], [1.12, 3.79, 34.75], [3.58, 3.88, 33.98], [1.12, 3.81, 32.08], [3.58, 3.82, 31.6], [1.12, 3.91, 30.58]], "largest_force_eV_per_A": 0.026}, "notes_on_the_results": {"warnings": ["The calculated cell of CsCuO differs in shape from its measured one by over 5%, so the fit and the strains may not be the real crystal's."]}, "run_times": ["structure search with the learned potential PET-MAD and D3 (120 atoms): 202 s on 16 vCPUs (Intel Xeon).", "r²SCAN+rVV10 potentials and edges of a bulk crystal in our DFT code, 2 runs (3 to 6 atoms): 5 to 7 s each on 16 vCPUs (AMD EPYC, Intel Xeon).", "HSE06 band edges of a bulk crystal in our DFT code, 2 runs (3 to 6 atoms): 8 s each on 16 vCPUs (AMD EPYC, Intel Xeon).", "r²SCAN+rVV10 relaxation of a slab in our DFT code, 3 runs (48 to 120 atoms): 48 to 516 s each on 16 vCPUs (AMD EPYC, Intel Xeon).", "r²SCAN+rVV10 single point of a slab in our DFT code, 3 runs (48 to 120 atoms): 27 to 103 s each on 16 vCPUs (AMD EPYC, Intel Xeon)."]}